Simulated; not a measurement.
{"formula": "Ta3Nb2Mo2", "space_group": "R-3m", "property": "optical response and colour of a metal", "method": {"name": "r²SCAN", "program": "dft", "known_error": "In our tests on 21 metals, its reflectance near 633 nm missed the measured one by 4 percentage points in the median, but by 19 to 28 in copper, TiN and AuAl₂, and in an earlier test by 38 in VN."}, "notes": ["The spectrum is that of independent particles, without local fields or spin–orbit coupling. The free electrons' damping isn't calculated, but taken as 0.1 eV. The transitions between bands are smeared by 0.1 eV, and their lifetimes, which would smooth peaks and dips, are left out.", "A reflectance is a flat surface's at normal incidence, and the colour is that of its mirror reflection in daylight. They and ε are means over polarisations. The film is free-standing and has that mean ε, and the sunlight is AM1.5G. The sphere is far smaller than the wavelength, and a value for a range is a mean over photon energy.", "The lowest plasmon is taken as the first energy at which ε₁ rises through zero with an ε₂ under 2, or under 5 if that zero is sharp. The strongest peak of energy loss can lie far higher. Over 8 eV ε₁ often grazes zero, so the plasmon can be many eV wide, and another zero could have counted. Its energy hasn't been tested against measurement."], "values": {"unscreened_plasma_energy_of_free_electrons_eV": 6.4, "least_unscreened_plasma_energy_over_polarisations_eV": 6.16, "polarisation_of_plasmon_and_onset": "none, as they are those of the mean ε", "lowest_plasmon_eV": 10.64, "interband_onset_eV": null, "reflectance_percent": {"450 nm": 55, "550 nm": 56, "633 nm": 58, "650 nm": 58}, "permittivity_at_633_nm": {"ε1": -2.2, "ε2": 23}, "interband_ε2": {"0.5 eV": 86, "0.75 eV": 57, "1 eV": 33, "1.25 eV": 22, "1.5 eV": 21, "2 eV": 23, "3 eV": 19, "5 eV": 20}, "plasmonic_quality_−ε1/ε2_at_633_nm": 0.09, "colour_CIELAB": {"L*": 80, "a*": 1, "b*": 1, "C*": 1}, "sunlight_absorbed_by_an_opaque_piece_percent": 34, "daylight_through_a_10_nm_film_percent": 19, "width_of_hyperbolic_range_eV": 0.0, "absorption_of_a_small_sphere_in_water_um2_per_um3": {"400 to 700 nm": 12, "700 to 1350 nm": 4.5}, "mean_interband_ε2_from_800_to_2500_nm": 39}, "structure": {"cell": {"a": 4.62, "c": 19.603}, "sites": [["Ta", "3a", 0, 0, 0], ["Ta", "6c", 0, 0, 0.1461], ["Nb", "6c", 0, 0, 0.4248], ["Mo", "6c", 0, 0, 0.2847]], "relaxed_in": "r²SCAN", "starting_structure": "a calculated one from the Alexandria database"}, "ground_state": {"method": "r²SCAN", "program": "dft", "energy_above_hull_meV_per_atom": 36, "magnetic_order": "none"}, "notes_on_the_results": {"notes": ["The free electrons' plasma energy is 6.40 eV (6.5 across c and 6.2 along c). The mean ε₁ first rises through zero at 3.05 eV, but with an ε₂ of 19 that is too damped to count as a plasmon. The lowest zero that is sharp, or has little loss, is the plasmon at 10.64 eV.", "Up to 8 eV, the mean ε₂ of the transitions between bands has a local peak of 20 at 5.0 eV. It is already over 1 at 0.3 eV, the lowest energy that is looked at, so no onset is given. A clear window, in which it stays under 1 just above the plasmon, is looked for only where the plasmon lies under 5 eV.", "At 633 nm, depending on the polarisation, it reflects 57% across c and 60% along c, a contrast of 4 points by the unrounded values.", "The absorption of a small sphere of it in water has no strong, clear peak between 0.5 and 5 eV, but rises to 27 μm² per μm³ by 5 eV. The sphere's plasmon needs ε₁ near −3.5 and a small ε₂.", "From 2.88 eV to 3.20 eV, ε₁ is negative for one polarisation and positive for another, and that is the widest of several such stretches. But to count as hyperbolic it has to be larger in size than ε₂ in both, and no such range is 0.05 eV wide. Within that stretch it comes nearest at 3.04 eV, where ε is 0.50 + 19i across c and −1.1 + 19i along c."]}, "run_times": {"this_property": ["r²SCAN single point with independent-particle optics (7 atoms, 500 k-points, 121 bands, k·p interpolation between the k-points): 69 s on 4 vCPUs (AMD EPYC)."]}}